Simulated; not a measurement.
{"formula": "HfCuAl", "space_group": "P-6m2", "property": "orbital make-up of the electronic states", "method": {"name": "r²SCAN, with Löwdin's projections of the states", "program": "our DFT code", "known_error": "In our tests on 61 crystals, our DFT code and VASP agreed within 0.05 eV on a centre and 1 point on a share nine times in ten, but another choice of orbitals often changes a share by 10 to 60% of itself, and typically moves a centre by 0.1 eV, or by 0.3 for an early metal's d and 0.7 for a metal's p."}, "notes": ["Our DFT code projects the states on free atoms' orbitals, made orthogonal by Löwdin's method, and our own script averages over energy, so counts and shares are approximate.", "A shell's centre is the mean energy of the middle 80% of its filled states, over all its element's atoms, and its marks are the means around their 10% and 90% points. Its count includes its share of the bonds, so a formally empty shell has one too.", "Energies are from the Fermi level, and states are counted down to −12 eV, or −17 for Hf 5d and Al 3p. A shell may have gaps between its marks, so its centre is a mean and needn't be a level. Weight in a distant band can pull a mark far out, and the centre too.", "Densities of states are of both spins, and are converged to about 5%, except beside narrow peaks and in dips. Those at the Fermi level are averaged over about 0.1 eV, so beside a steep edge they take in its tail.", "The rest of the states lies in shells that aren't named, such as most elements' outer s, or in no orbital, as between the atoms. Most metals' empty p shells aren't projected on, so their neighbours' counts and shares take in part of that weight.", "These states are calculated without spin–orbit coupling, which would split Hf 5d."], "structure": {"cell": {"a": 4.239, "c": 6.279}, "sites": [["Hf", "1a", 0, 0, 0], ["Hf", "1b", 0, 0, 0.5], ["Cu", "2h", "1/3", "2/3", 0.2435], ["Al", "2i", "2/3", "1/3", 0.2523]], "relaxed_in": "r²SCAN", "starting_structure": "a calculated one from the Alexandria database"}, "values": {"filled_shells": {"Hf 5d": {"electrons_per_atom": 3.2, "centre_eV": -2.14, "lower_mark_eV": -5.3, "upper_mark_eV": -0.3}, "Cu 3d": {"electrons_per_atom": 9.6, "centre_eV": -3.43, "lower_mark_eV": -4.1, "upper_mark_eV": -2.4}, "Al 3p": {"electrons_per_atom": 2.6, "centre_eV": -2.74, "lower_mark_eV": -6.1, "upper_mark_eV": -0.6}}, "states_at_the_fermi_level_per_eV_per_atom": 0.47, "mean_states_per_eV_per_atom_in_ranges_from_the_fermi_level": {"−1.5 to 0 eV": 0.66, "−0.3 to 0 eV": 0.56, "0 to 0.3 eV": 0.43, "0 to 1.5 eV": 0.35}, "shares_at_the_fermi_level_percent": {"Hf 5d": 66, "Al 3p": 15, "Cu 3d": 9, "the rest": 10}, "states_at_the_fermi_level_per_eV_per_atom_of_its_element": {"Hf 5d": 0.92, "Cu 3d": 0.12, "Al 3p": 0.21}}, "ground_state": {"method": "r²SCAN", "program": "our DFT code", "energy_above_hull_meV_per_atom": 58, "magnetic_order": "none"}, "notes_on_the_results": {"notes": ["Within 1.5 eV of the Fermi level the density of states, per eV and atom and averaged over about 0.1 eV, is highest (0.82) at −0.35 eV. It stays above half of that from −2.53 to +0.23 eV, which reaches beyond those 1.5 eV. Within 1.5 eV of the Fermi level it is lowest (0.26) at +1.25 eV.", "The remaining notes are on the crystal's structure and ground state.", "The crystal lies 58 meV per atom above another structure of this formula, one from Alexandria in space group P-62m."]}, "run_times": {"this_property": ["Our DFT code, r²SCAN single point with density of states (6 atoms, 600 k-points, 3,564-point k-mesh for the density of states): 1.7 min on 4 vCPUs (Intel Xeon)."]}}